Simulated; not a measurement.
{"formula": "Ca3MgCu3", "space_group": "Cmcm", "property": "orbital make-up of the electronic states", "method": {"name": "r²SCAN, with Löwdin's projections of the states", "program": "our DFT code", "known_error": "In our tests on 61 crystals, our DFT code and VASP agreed within 0.05 eV on a centre and 1 point on a share nine times in ten, but another choice of orbitals often changes a share by 10 to 60% of itself, and typically moves a centre by 0.1 eV, or by 0.3 for an early metal's d and 0.7 for a metal's p."}, "notes": ["Our DFT code projects the states on free atoms' orbitals, made orthogonal by Löwdin's method, and our own script averages over energy, so counts and shares are approximate.", "A shell's centre is the mean energy of the middle 80% of its filled states, over all its element's atoms, and its marks are the means around their 10% and 90% points. Its count includes its share of the bonds, so a formally empty shell has one too.", "Energies are from the Fermi level, and states are counted down to −12 eV. A shell may have gaps between its marks, so its centre is a mean and needn't be a level. Weight in a distant band can pull a mark far out, and the centre too.", "Densities of states are of both spins, and are converged to about 5%, except beside narrow peaks and in dips. Those at the Fermi level are averaged over about 0.1 eV, so beside a steep edge they take in its tail.", "The empty d shell of Ca is projected on for the shares, and not for the counts.", "The d shell of Ca is wide enough to take in part of the neighbours' states, so its weight at the Fermi level can be too high."], "caution": "Some of these results are doubtful; see the notes after them.", "values": {"filled_shells": {"Cu 3d": {"electrons_per_atom": 9.9, "centre_eV": -3.02, "lower_mark_eV": -3.5, "upper_mark_eV": -2.5}}, "states_at_the_fermi_level_per_eV_per_atom": 0.56, "mean_states_per_eV_per_atom_in_ranges_from_the_fermi_level": {"−1.5 to 0 eV": 0.41, "−0.3 to 0 eV": 0.51, "0 to 0.3 eV": 0.59, "0 to 1.5 eV": 0.71}, "shares_at_the_fermi_level_percent": {"Ca 3d": 40, "Cu 3d": 5, "the rest": 55}, "states_at_the_fermi_level_per_eV_per_atom_of_its_element": {"Ca 3d": 0.52, "Cu 3d": 0.066}}, "structure": {"cell": {"a": 4.284, "b": 10.739, "c": 14.099}, "sites": [["Ca", "4c", 0, 0.0084, 0.25], ["Ca", "8f", 0, 0.2926, 0.1061], ["Mg", "4a", 0, 0, 0], ["Cu", "4c", 0, 0.7026, 0.25], ["Cu", "8f", 0, 0.4134, 0.5998]], "relaxed_in": "r²SCAN", "starting_structure": "a calculated one from the Alexandria database"}, "ground_state": {"method": "r²SCAN", "program": "our DFT code", "energy_above_hull_meV_per_atom": 18, "magnetic_order": "none"}, "notes_on_the_results": {"notes": ["Within 1.5 eV of the Fermi level the density of states, per eV and atom and averaged over about 0.1 eV, is highest (0.94) at +1.10 eV. Within 1.5 eV of the Fermi level it is lowest (0.34) at −1.05 eV.", "The rest of the states lies in shells that aren't named, such as most elements' outer s, or in no orbital, as between the atoms. At the Fermi level it is so large that the named shells are a poor description. Most metals' empty p shells aren't projected on, so their neighbours' counts and shares take in part of that weight."]}, "run_times": {"this_property": ["Our DFT code, r²SCAN single point with density of states, 2 runs (14 atoms, 243 k-points, 1,445-point k-mesh for the density of states): 49 to 50 s each on 16 vCPUs (AMD EPYC).", "Of these, the runs added for the analysis of the shells (methods run: r²SCAN) used 13 vCPU-minutes.", "Of these, the runs added for the analysis of the Fermi level (methods run: r²SCAN) used 13 vCPU-minutes.", "A calculation may also rest on runs that weren't added for it."]}}